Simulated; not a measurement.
{"formula": "CaYAuSi3", "space_group": "Fmmm", "property": "plasma frequency and Fermi velocity", "method": {"name": "r²SCAN", "program": "The DFT code and BoltzTraP2 26.3.1", "known_error": "In our tests on 28 metals, its plasma frequencies missed the measured ones by 13% in the median and were mostly too high, most of all in the magnets Fe and FeSn, at 1.7 and 2.6 times the measured."}, "notes": ["BoltzTraP2 interpolated the bands from 381 irreducible k-points. The sums over the Fermi surface are at 300 K, without spin–orbit coupling. The plasma frequency is Drude's, unscreened. All electrons are taken to have one mean free path λ, which isn't calculated. Correlations that make electrons heavier are left out."], "values": {"plasma_frequency_eV": 3.42, "rms_fermi_velocity_1e5_m_per_s": 4.88, "resistivity_times_mean_free_path_1e-16_ohm_m2": 21.6, "lowest_plasma_frequency_eV": 3.01, "highest_plasma_frequency_eV": 3.83, "resistivity_times_mean_free_path_along_best_axis_1e-16_ohm_m2": 17.4, "resistivity_times_mean_free_path_along_worst_axis_1e-16_ohm_m2": 28.6}, "structure": {"cell": {"a": 8.166, "b": 8.392, "c": 14.245}, "sites": [["Ca", "8f", 0.25, 0.25, 0.25], ["Y", "8h", 0, 0.2434, 0], ["Au", "8i", 0, 0, 0.3328], ["Si", "8i", 0, 0, 0.1624], ["Si", "16n", 0.247, 0, 0.081]], "relaxed_in": "r²SCAN", "starting_structure": "a calculated one from the Open Quantum Materials Database"}, "ground_state": {"method": "r²SCAN", "program": "dft", "energy_above_hull_meV_per_atom": 5, "magnetic_order": "none"}, "notes_on_the_results": {"notes": ["The plasma frequency is 3.83 eV along a, 3.38 along c and 3.01 along b, with a root mean square of 3.42. On their own k-mesh, these sums have 0.38 states per eV and atom at the Fermi level.", "The resistivity times λ is 17.4 × 10⁻¹⁶ Ω m² along a, 21.7 along c and 28.6 along b, with a harmonic mean of 21.6."]}, "run_times": {"this_property": ["r²SCAN single point with band energies, 5 runs (12 atoms, 192 k-points): from 12 s (bands at 62 k-points) to 30 s (bands at 320 k-points) on 16 vCPUs (AMD EPYC), summing to 1.7 min.", "BoltzTraP2, band interpolation and Boltzmann transport, 3 runs (12 atoms, 4 bands): from 3 s (152 irreducible k-points) to 4 s (381 irreducible k-points) on 4 vCPUs (AMD EPYC), summing to 11 s.", "Together these used 28 vCPU-minutes."]}}